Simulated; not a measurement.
{"formula": "Sb3SeBr4Cl3", "space_group": "P3m1", "property": "spin–orbit splittings at the band edges", "method": {"name": "r²SCAN with spin–orbit coupling", "program": "dft", "known_error": "In our tests on 11 semiconductors with no atom heavier than tellurium, r²SCAN's split-off energies were typically 5% under the measured ones (in Carrier and Wei, arXiv:cond-mat/0403409), while its gaps are usually too narrow, and its spin splittings have had only one test against measurement (Sakano et al., arXiv:1205.3005)."}, "notes": ["The bands, and so the gap, were made self-consistent with spin–orbit coupling, with no atom moved.", "Coordinates of k are in the reciprocal axes of the conventional cell.", "The remaining notes are on the crystal's structure and ground state.", "The gap of a halide in r²SCAN+rVV10 is typically 25 to 35% too narrow, by our tests.", "With spin–orbit coupling a gap in r²SCAN+rVV10 is usually too narrow, so it needn't be nearer the real one than the gap without."], "values": {"r²SCAN_gap_without_the_coupling_eV": 2.07, "r²SCAN_gap_with_the_coupling_eV": 1.92, "valence_top_at": "K", "conduction_bottom_at": "near k = (0.02, 0, 0.5)", "valence_spin_splitting_meV": 83, "conduction_spin_splitting_meV": 10, "conduction_spin_splitting_coefficient_α_eV_Å": 0.27}, "structure": {"cell": {"a": 7.948, "c": 6.275}, "sites": [["Sb", "3d", 0.1617, 0.8383, 0], ["Se", "1a", 0, 0, 0.2565], ["Br", "1b", "1/3", "2/3", 0.7028], ["Br", "3d", 0.5049, 0.4951, 0.2492], ["Cl", "3d", 0.8428, 0.1572, 0.7562]], "relaxed_in": "r²SCAN+rVV10", "starting_structure": "a calculated one from the Open Quantum Materials Database"}, "ground_state": {"method": "r²SCAN+rVV10", "program": "dft", "energy_above_hull_meV_per_atom": 58, "magnetic_order": "none"}, "notes_on_the_results": {"notes": ["Without the coupling, the valence edge at H has three levels within 254 meV. With it, the second pair of levels there lies 234 meV lower than the first, and the third 292 meV lower. The closest fit to one threefold level has a split-off energy of 67 meV. That doesn't count as a value, since unrelated levels can fit an energy so far under their spread by chance.", "Without the coupling, the conduction edge isn't a threefold level that lies clear of the other bands, so it gets no split-off energy.", "Spins at the valence edge: the band's two branches lie 83 meV apart, with their spins along [0 0 1]. The edge is a valley away from the k-points at which time reversal makes them meet, so it has no linear coefficient. Of such points the band comes nearest to the edge at L, 115 meV lower, near which its branches part by 2αk, with α of 0.22 eV Å along [0 1 0], 0.10 roughly along [0 0 1], and next to nothing at right angles to both.", "Spins at the conduction edge: the band's two branches lie 10 meV apart. The edge lies 0.019 Å⁻¹ from A, where time reversal makes them meet, and 1.1 meV lower than the band there. Near A they part by 2αk, with a linear coefficient α of 0.27 eV Å across [0 0 1] and next to nothing along it. The spins circle round the point at right angles to k, in Rashba's pattern. Their component along any one axis makes up at most 50% of their squared length, with each direction of k weighted by its splitting squared. Rashba's pattern makes up 100% of the spins' squared length, with the same weights."]}, "run_times": {"this_property": ["r²SCAN single point, 2 runs (11 atoms): 15 s (36 k-points) and 25 s (150 k-points) on 4 vCPUs (Intel Xeon).", "r²SCAN single point with band energies, 3 runs (11 atoms, 36 k-points): from 7 s (bands at 6 k-points) to 20 s (bands at 42 k-points) on 4 vCPUs (Intel Xeon), summing to 44 s.", "r²SCAN+SOC single point with band energies (11 atoms, 36 k-points, with a search for the band edges over many further k-points): 36 s on 16 vCPUs (Intel Xeon).", "Together these used 15 vCPU-minutes."]}}